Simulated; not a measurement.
{"formula": "BaCu9Ge4", "space_group": "I4/mcm", "property": "surface energy and work function", "of": {"face": "(1 1 0)", "termination": "half a plane of Ba, with CuGe at 0.84 Å beneath it as cut"}, "method": {"name": "r²SCAN on a slab", "program": "dft", "known_error": "In our r²SCAN tests, work functions were 0.2 eV too low on average and up to 0.7 (37 faces of 16 crystals), and five elements' mean surface energies within 21% of measurement; compounds' are untested."}, "notes": ["The surface stress is rough: in our test on one face of a metal, it went from 0.8 to 1.9 N/m with the mesh and the thickness.", "The cut leaves half of one plane on each side, and a face that ends in a whole plane can have very different values.", "The cut breaks 22.8 Ba–Cu (3.43 to 3.48 Å), 17.1 Cu–Ge (2.50 to 2.60 Å), 11.4 Ba–Ge (3.42 Å) and 5.7 Cu–Cu (2.51 Å) bonds per nm², for the two new faces together.", "The slab is bare and stoichiometric. A learned potential (PET-OMat) chose its cut and starting positions, from which r²SCAN relaxed it. A reconstruction may have been missed, and no other thickness was tried."], "values": {"surface_energy_J_per_m2": 1.19, "work_function_eV": 3.01, "tensile_surface_stress_averaged_over_directions_N_per_m": 1.0, "outer_atoms_move_out_from_slab_middle_A": {"Ba": 0.04}}, "structure": {"cell": {"a": 8.29, "c": 11.956}, "sites": [["Ba", "4a", 0, 0, 0.25], ["Cu", "4d", 0, 0.5, 0], ["Cu", "16k", 0.0616, 0.2049, 0], ["Cu", "16l", 0.1162, 0.6162, 0.3223], ["Ge", "16l", 0.1785, 0.6785, 0.1198]], "relaxed_in": "r²SCAN", "starting_structure": "a measured one from the Crystallography Open Database", "slab": {"atoms": 56, "thickness_A": 11.7, "surface_cell": {"a": 8.37, "b": 8.37, "gamma": 91.1}}}, "ground_state": {"method": "r²SCAN", "program": "dft", "energy_above_hull_meV_per_atom": 0, "magnetic_order": "none"}, "notes_on_the_results": {"notes": ["Another cut of this face gives 1.22 J/m², as the mean of its two sides."]}, "run_times": {"this_property": ["The learned potential PET-OMat, first guess at the structure, which DFT may not use (28 atoms): 8 s on 4 vCPUs (AMD EPYC).", "The learned potential PET-OMat, screening and relaxations of candidate slabs, 3 runs (at most 112 atoms): from 1.8 min (1 face) to 6.6 min (12 faces) on 16 vCPUs (AMD EPYC), summing to 11 min.", "r²SCAN relaxation in a fixed cell, 6 runs (cell with vacuum): from 51 s (56 atoms, 25 k-points, 4 steps) to 7.8 min (112 atoms, 15 k-points, 5 steps) on 16 vCPUs, summing to 15 min.", "r²SCAN single point, 10 runs: from 57 s (56 atoms, 49 k-points, cell with vacuum) to 9.3 min (112 atoms, 28 k-points, cell with vacuum) on 16 vCPUs, summing to 27 min.", "Together these used 14 vCPU-hours.", "These runs were for 6 cuts of its faces together."]}}